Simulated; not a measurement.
{"formula": "Li2CdSnS4", "space_group": "Pmn2_1", "property": "point defect", "of": {"defect": "Al on Sn's site"}, "method": {"name": "HSE06 supercell at one k-point, with the atoms held where r²SCAN left them after a search in PBEsol, and corrected for its size", "program": "VASP 6.6.1, with our DFT code for the band gap and the permittivities, and pydefect 0.10.1 for the correction", "known_error": "Only two deep acceptors' levels were checked, which were 0.06 and 0.13 eV deeper than measured; it binds localised holes less deeply than our study in r²SCAN, by up to 2 eV in the widest gaps."}, "notes": ["Charges from +1 to −1 were calculated, in a supercell of 48 atoms whose images lie 9.6 Å apart. There, at one mean-value k-point, away from Γ, VASP relaxed nine defect structures with PBEsol, and then, with r²SCAN, the best at each charge that the defect held. A relaxation stops, often at its first step in the second functional, once it is predicted to gain under 4 meV more in the first or 8 meV in the second, and that gain is counted. One that runs out of steps may have up to 50 meV left. The size correction (after Kumagai and Oba) uses a static permittivity of 6.5 to 8.2 by axis.", "This Al has no valence electron left to give once the defect's charge is −1, so at +1 the further holes are on the host's atoms. Only the nearest neighbours are listed, so longer bonds may be left out.", "The remaining notes are on the crystal's structure and ground state.", "The gap in r²SCAN is typically 20 to 30% too narrow, by our tests."], "caution": "Some of these results are doubtful; see the notes after them.", "values": {"host_band_gap_eV": 3.07, "stable_charges": [1, -1], "transition_levels": [{"charges": "+1/-1", "above_valence_band_eV": 1.03, "below_conduction_band_eV": 2.03}]}, "structure": {"cell": {"a": 8, "b": 6.988, "c": 6.536}, "sites": [["Li", "4b", 0.2482, 0.1684, 0], ["Cd", "2a", 0, 0.3419, 0.5], ["Sn", "2a", 0, 0.6698, 0.9977], ["S", "2a", 0, 0.3424, 0.1089], ["S", "2a", 0, 0.6847, 0.63], ["S", "4b", 0.2408, 0.8375, 0.1257]], "relaxed_in": "r²SCAN", "starting_structure": "a measured one from the Crystallography Open Database"}, "ground_state": {"method": "r²SCAN", "program": "our DFT code", "energy_above_hull_meV_per_atom": 0, "magnetic_order": "none"}, "notes_on_the_results": {"notes": ["VASP then ran HSE06 on three of the defect's structures and on the perfect cell, with the atoms held. Those are the states that were stable in r²SCAN or might become so, and the hybrid hasn't tested any other charge. The valence-band top is the perfect cell's highest level, moved by r²SCAN's step from its k-point to the true top, and the gap of 3.1 eV is HSE06's by our DFT code. These values leave out spin–orbit coupling, which narrows the ground state's gap by 0.02 eV.", "As the Fermi level rises through the gap, the defect's charge goes from +1 to −1. (+1/−1) lies 1.03 eV above the valence-band top and 2.03 eV below the conduction-band bottom. It takes more than one electron at once (negative U), and there the charge 0 lies 0.46 eV higher.", "Counting from the valence-band top, the study from r²SCAN's energies, in the same gap, has (+1/0) at 0.80 eV; (0/−1) at 0.99 eV. That study's energy at a charge of 0 isn't plain r²SCAN's, whose self-interaction tends to spread a carrier. The trapped hole's energy is taken from its orbital, as calculated in the same structure without that carrier.", "At a charge of −1, it has 4 S at 2.26 Å, where Sn had 4 S at 2.40 Å. At a charge of +1, it has 4 S at 2.17 to 2.33 Å, where Sn had 4 S at 2.40 Å, and lies 0.4 Å off the site, and 2 S atoms have moved 1.0 Å off their sites, and two S have formed a bond of 2.11 Å.", "With self-interaction taken out, the study in r²SCAN traps a hole 0.99 eV from the valence-band top, at a charge of 0. Methods can differ by half an eV or more on such a carrier, even on one structure.", "HSE06 often makes so wide a gap too narrow, by a few tenths of an eV or, in the widest, by over 2 eV, so levels may lie further from one edge or both than is given, and one just inside the true gap may be missed."]}, "run_times": {"this_property": ["Our DFT code, r²SCAN single point (16 atoms, 36 k-points): 12 s on 4 vCPUs (Intel Xeon 6975P-C).", "Our DFT code, HSE06 single point (16 atoms, 36 k-points): 82 s on 16 vCPUs (AMD EPYC).", "Our DFT code, r²SCAN single point with band energies (16 atoms, 54 k-points, bands at 4 k-points): 20 s on 4 vCPUs (AMD EPYC).", "Our DFT code, r²SCAN DFPT Γ-point phonons, permittivity and Born charges with their ground state (16 atoms, 48 k-points, further k-points of its own for the field's response): 93 s on 16 vCPUs (Intel Xeon).", "pydefect, finite-size charge corrections, 16 runs: 2 to 4 s each on 4 vCPUs (Intel Xeon), summing to 38 s.", "Its runs, timed or not, include those on the perfect crystal, and the semilocal search for the defect's structures."]}}